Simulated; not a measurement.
{"series": "HCN* → CH* + N* on CoAl(110)", "what_changes": "the layer that covers the face", "about": "These values are gathered from the members' own records, and the series may have further members that aren't given here. A pair of members is compared in the methods that have both. The methods disagree on it if two put it in opposite orders, each by more than any stated margin, and it's otherwise too close to tell if one is within that margin. Signs are counted likewise. A percentage is null where the mean size is within the margin. Agreement between methods doesn't show that they're right.", "quantities": [{"quantity": "the top above the free molecule, in eV", "methods_and_checks": ["Plane-wave PAW DFT. rev-vdW-DF2 made the structures and vibrations, from starts that learned potentials proposed, and r²SCAN+rVV10, optB88-vdW and RPBE are single points on those structures. optB88-vdW is close kin to rev-vdW-DF2, so their agreement shows little. RPBE has no dispersion, so it binds large fragments too weakly, to the slab and to each other. A star marks what is adsorbed. Energies are electronic, with no zero-point energy unless they say so. PET-MAD ran with D3 dispersion. A covered cell keeps its whole layer, and no barrier to getting through that is counted. Against 15 barriers of small molecules on Ru, Rh, Ir and NiAl, derived from measurements (three are those of functionals that match molecular beams, one of them RPBE), the mean absolute error was 0.41 eV (46% of the mean size) in rev-vdW-DF2, 0.50 (55%) in r²SCAN+rVV10, 0.35 (39%) in optB88-vdW and 0.16 (18%) in RPBE. On average rev-vdW-DF2 put the 7 from the gas 0.56 eV (77%) too low, the 5 splittings on the surface 0.29 eV (31%) too low and the 3 recombinations 0.28 eV (22%) too high. In rev-vdW-DF2, 29 differences between them of over 0.2 eV (0.87 on average) were 58% off, and 86% had the right sign. So rev-vdW-DF2 missed our pass mark (0.2 eV and 25%, with differences under 50% off and 85% right in sign). RPBE met it. Trends between faces are barely tested. No measured case had a halogen, a precursor or a large ligand, or was on Mo or a silicide. That check is of clean faces. Among spectators only two values were checked, water's binding among O on Ru and CO's barrier to burning among O on Rh (with 0.44 of a layer, against the measured 0.5), and the mean absolute error was 0.18 eV (20% of the mean size) in rev-vdW-DF2, 0.33 (37%) in r²SCAN+rVV10, 0.18 (21%) in optB88-vdW and 0.27 (30%) in RPBE. These are too few for a pass."], "members": [{"member": "none", "rev-vdW-DF2": -0.68, "r²SCAN+rVV10": -0.92, "optB88-vdW": -0.62, "RPBE": 0.14}, {"member": "Al*, 13 in the cell, or 14.3 a nm²", "note": "Its own record lists doubts.", "rev-vdW-DF2": -0.81, "r²SCAN+rVV10": -0.84, "optB88-vdW": -0.92, "RPBE": -0.03}], "agreement": {"margin": 0.05, "all methods but RPBE": {"on_each_member's_sign": {"agree": 2, "disagree": 0}, "on_each_pair's_order": {"agree": 0, "disagree": 1}}, "all methods": {"on_each_member's_sign": {"agree": 0, "disagree": 1, "too_close_to_tell": 1}, "on_each_pair's_order": {"agree": 0, "disagree": 1}}, "r²SCAN+rVV10 against rev-vdW-DF2": {"on_each_member's_sign": {"agree": 2, "disagree": 0}, "on_each_pair's_order": {"agree": 0, "disagree": 1}, "mean_difference": -0.135, "mean_absolute_difference_as_percent_of_the_mean_size": 18.1, "mean_absolute_difference_in_changes_between_members_as_percent_of_their_mean_size": 161.5}, "optB88-vdW against rev-vdW-DF2": {"on_each_member's_sign": {"agree": 2, "disagree": 0}, "on_each_pair's_order": {"agree": 1, "disagree": 0}, "mean_difference": -0.025, "mean_absolute_difference_as_percent_of_the_mean_size": 11.4, "mean_absolute_difference_in_changes_between_members_as_percent_of_their_mean_size": 130.8}, "RPBE against rev-vdW-DF2": {"on_each_member's_sign": {"agree": 0, "disagree": 1, "too_close_to_tell": 1}, "on_each_pair's_order": {"agree": 1, "disagree": 0}, "mean_difference": 0.8, "mean_absolute_difference_as_percent_of_the_mean_size": 107.4, "mean_absolute_difference_in_changes_between_members_as_percent_of_their_mean_size": 30.8}}}]}